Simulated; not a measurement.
{"formula": "CsKRuF6", "space_group": "Cm", "property": "refractive index and optical absorption", "method": {"name": "r²SCAN by independent particles, moved to HSE06's gap, without excitons, local fields, phonons or spin–orbit coupling", "program": "dft", "known_error": "We have no test on magnets, and in our tests on 54 other crystals with direct gaps over 1.2 eV, it missed the refractive index measured below the gap by 3% on average."}, "notes": ["The onsets share the error of HSE06's gap. In our one test on a magnet of a 4d or 5d metal HSE06's gap was about 2 eV wider than the measured one, and in 44 magnetic insulators of 3d metals it missed by 0.7 eV on average.", "The remaining notes are on the crystal's structure and ground state.", "r²SCAN can choose the wrong magnetic order, or give one to a crystal that really has none."], "caution": "Some of these results are doubtful; see the notes after them.", "values": {"refractive_index_at_long_wavelengths": 1.57, "electronic_permittivity": 2.46, "refractive_index_at_589_nm": 1.59, "refractive_index_at_589_nm_by_polarisation": {"at 24° from c": 1.57, "along b": 1.59, "at 24° from a": 1.6}, "birefringence_at_long_wavelengths": 0.035, "birefringence_at_589_nm": 0.037, "abbe_number": null, "onset_of_direct_absorption_at_1_per_μm_eV": 4.13, "onset_above_band_gap_eV": 1.56, "onset_of_direct_absorption_at_10_per_μm_eV": 6.34, "direct_absorption_at_589_nm_per_μm": 0, "efficiency_of_an_ideal_solar_cell_0.5_μm_thick_by_direct_absorption_percent": 0.6}, "structure": {"cell": {"a": 10.273, "b": 6.13, "c": 4.913, "beta": 90.01}, "sites": [["Cs", "2a", 0, 0, 0], ["K", "2a", 0.3274, 0, 0.4472], ["Ru", "2a", 0.6617, 0, 0.6946], ["F", "2a", 0.5145, 0, 0.9261], ["F", "2a", 0.807, 0, 0.46], ["F", "4b", 0.0783, 0.2706, 0.4833], ["F", "4b", 0.2459, 0.2651, 0.8988]], "relaxed_in": "r²SCAN", "starting_structure": "a calculated one from the Alexandria database"}, "ground_state": {"method": "r²SCAN", "program": "dft", "energy_above_hull_meV_per_atom": 20, "magnetic_order": "antiferromagnetic", "kind_of_order_is_decided_in_this_method": false}, "notes_on_the_results": {"notes": ["Every transition is moved up by 1.87 eV, which makes the least direct gap 2.57 eV, as in HSE06. That is also its band gap.", "The transition across r²SCAN's least direct gap is forbidden or nearly so: its Kane energy 2|p|²/m is under 0.01 eV. No transition at that point up to 3.0 eV higher has a mean Kane energy of 1 eV.", "Direct absorption that is under 1 per μm, but can still matter in a thick piece, begins at the least direct gap of 2.57 eV.", "Some polarisation reaches 1 per μm at 3.33 eV, but from 3.45 to 4.12 eV none does, and only at 4.14 eV do they all. The first polarisation lies at 11° from c and the last along b, 90° apart. In between, the strongest absorption falls back to 0.00 per μm, at 3.61 eV.", "Up to 10 eV, the mean ε₂, smoothed by 0.1 eV, has 6 peaks, of which the lowest in energy and the most prominent are 0.11 at 4.2 eV, 2.2 at 6.5 eV, 3.1 at 8.9 eV and 3.1 at 9.6 eV.", "The mean index rises by 0.0140 from 656 to 486 nm, for an Abbe number of 41.9, which doesn't count, since the crystal absorbs at or near those wavelengths.", "Sunlight (AM1.5G) offers 5.4 mA/cm² above the band gap of 2.57 eV, of which a film 500 nm thick on a mirror, with no reflection at its front, absorbs 0.3. With only the radiative loss of a perfect absorber with that gap, a film's efficiency would be 0.6%. That is as uncertain as the absorption near the edge.", "The shift exceeds the gap that it corrects, so the strength of the absorption near the edge is uncertain. Where that absorption is strong, the index is uncertain too, even at long wavelengths. In a magnet one shift for all transitions is crude, and those within an ion's own shell, which colour many such crystals, are missing.", "A weaker band lies below the main absorption, and the onset at 1 per μm may be either's.", "The remaining notes are on the crystal's structure and ground state.", "The crystal's relaxation began in space group P3m1 with 9 atoms in the primitive cell, and didn't keep that symmetry.", "The magnetic order is undecided, since the lowest states are too close to rank with confidence.", "Without a U, the gap in r²SCAN of a compound with moments on an open d shell can be several times too narrow.", "The ground state leaves out spin–orbit coupling, which is strong on Ru, and can change or remove the moments, and with them the order and any gap."]}, "run_times": {"this_property": ["HSE06 single point with band energies (18 atoms, 30 k-points, bands at 5 k-points, spin-polarised): 93 s on 16 vCPUs (Intel Xeon).", "r²SCAN single point with independent-particle optics (18 atoms, 192 k-points, 149 bands, k·p interpolation between the k-points, spin-polarised): 3.6 min on 16 vCPUs (Intel Xeon).", "r²SCAN single point with independent-particle optics (18 atoms, 192 k-points, 1 k-point for the optics, 35 empty bands, spin-polarised): 2.6 min on 16 vCPUs (Intel Xeon).", "Together these used 2.1 vCPU-hours."]}}